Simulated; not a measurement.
{"formula": "ZnGa5O8", "space_group": "F-43m", "property": "optical response and colour of a metal", "method": {"name": "r²SCAN", "program": "dft", "known_error": "In our tests on 21 metals, its reflectance near 633 nm missed the measured one by 4 percentage points in the median, but by 19 to 28 in copper, TiN and AuAl₂, and in an earlier test by 38 in VN."}, "notes": ["The spectrum is that of independent particles, without local fields or spin–orbit coupling. The free electrons' damping isn't calculated, but taken as 0.1 eV. The transitions between bands are smeared by 0.1 eV, and their lifetimes, which would smooth peaks and dips, are left out.", "A reflectance is a flat surface's at normal incidence, and the colour is that of its mirror reflection in daylight. They and ε are means over polarisations. The film is free-standing and has that mean ε, and the sunlight is AM1.5G. The sphere is far smaller than the wavelength, and a value for a range is a mean over photon energy. The dip is the lowest clear local minimum from 390 to 750 nm, and its place is only rough.", "The lowest plasmon is taken as the first energy at which ε₁ rises through zero with an ε₂ under 2, or under 5 if that zero is sharp. The strongest peak of energy loss can lie far higher."], "structure": {"cell": {"a": 8.405}, "sites": [["Zn", "4a", 0, 0, 0], ["Ga", "4c", 0.25, 0.25, 0.25], ["Ga", "16e", 0.6262, 0.6262, 0.6262], ["O", "16e", 0.3855, 0.3855, 0.3855], ["O", "16e", 0.8631, 0.8631, 0.8631]], "relaxed_in": "r²SCAN", "starting_structure": "a calculated one from the Alexandria database"}, "values": {"unscreened_plasma_energy_of_free_electrons_eV": 2.99, "lowest_plasmon_eV": 1.9, "interband_onset_eV": 0.92, "width_of_clear_window_above_plasmon_eV": 4.08, "reflectance_percent": {"450 nm": 4, "550 nm": 1, "633 nm": 11, "650 nm": 16}, "permittivity_at_633_nm": {"ε1": 0.24, "ε2": 0.86}, "dip_in_reflectance": {"wavelength_nm": 560, "reflectance_percent": 1}, "interband_ε2": {"0.5 eV": 0.0, "0.75 eV": 0.0, "1 eV": 3.5, "1.25 eV": 2.9, "1.5 eV": 2.4, "2 eV": 0.65, "3 eV": 0.29, "5 eV": 0.14}, "colour_CIELAB": {"L*": 20, "a*": 30, "b*": -6, "C*": 30}, "sunlight_absorbed_by_an_opaque_piece_percent": 72, "daylight_through_a_10_nm_film_percent": 94, "absorption_of_a_small_sphere_in_water_um2_per_um3": {"400 to 700 nm": 6.1, "700 to 1350 nm": 29}, "mean_interband_ε2_from_800_to_2500_nm": 1.8}, "ground_state": {"method": "r²SCAN", "program": "dft", "energy_above_hull_meV_per_atom": 103, "magnetic_order": "none"}, "notes_on_the_results": {"notes": ["With the transitions between bands, the lowest plasmon lies at 1.90 eV, where the mean ε₁ rises through zero and ε₂, with the free electrons' part, is 1.0.", "Up to 8 eV, the mean ε₂ of the transitions between bands has local peaks of 4.2 at 1.1 eV and 2.7 at 6.4 eV. It first reaches 1 at 0.92 eV. It stays under 1 from the plasmon up to 5.98 eV, which is a clear window of 4.08 eV.", "Between 0.5 and 5 eV, a small sphere of it in water absorbs with its most prominent peak at 0.89 eV, where its cross-section for each volume is 52 μm² per μm³ and ε is −3.8 + 1.8i. The sphere's plasmon needs ε₁ near −3.5 and a small ε₂."]}, "run_times": {"this_property": ["r²SCAN single point with independent-particle optics (14 atoms, 432 k-points, 50 empty bands): 11 min on 4 vCPUs (AMD EPYC)."]}}